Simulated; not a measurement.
{"formula": "SrPd2Sn", "space_group": "Pnma", "property": "relaxed structure and formation energy", "method": {"name": "r²SCAN", "program": "dft", "known_error": "On alloys and other crystals with few anions or none in our tests, it missed measured formation enthalpies by 0.05 eV per atom and volumes by 1.5% on average. Its competing phases and elements may have used any of our builds. Put on one zero, their energies agreed within 0.13 meV per atom in nine of ten, but about one magnetic run in fifty ended in another state."}, "notes": ["A learned potential took the relaxation's first steps, and DFT finished it. No distortion of lower symmetry was looked for, except any that an order of spins or orbitals brings, so the crystal may be unstable against one.", "The values with spin–orbit coupling rest on a further run, with no atom moved. All the others leave it out.", "The hull is built from a list of measured and predicted phases of these elements, in the same method. Most of those were relaxed by a learned potential and then loosely by DFT, which in a few left the potential's cell as it was.", "In our tests the cohesive energies of 22 transition metals missed by 0.4 eV per atom on average, and a compound carries its elements' errors in proportion.", "The states at the Fermi level are averaged over about 0.1 eV.", "The formation energy is relative to fcc Sr (ferromagnetic in r²SCAN, unlike the real metal; the moments lower that metal by about 8 meV per Sr atom), fcc Pd (ferromagnetic in r²SCAN, unlike the real metal; the moments lower that metal by about 10 meV per Pd atom) and grey Sn.", "r²SCAN puts grey tin, the reference for Sn, about 0.1 eV per atom too far below white tin, the metal (against the real difference in Mehl et al., arXiv:2010.07168). So a metal's formation energy can be about 0.1 eV too high for each Sn atom, as our fit to measured intermetallics also finds, with a wide scatter. That changes its energy above the hull only where elemental Sn is a competing phase."], "structure": {"cell": {"a": 7.911, "b": 7.113, "c": 6.462}, "sites": [["Sr", "4c", 0.0188, 0.25, 0.1585], ["Pd", "8d", 0.1635, 0.0564, 0.5828], ["Sn", "4c", 0.3656, 0.25, 0.8426]], "relaxed_in": "r²SCAN", "before_relaxation": {"source": "a calculated one from the Alexandria database", "space_group": "Pnma", "cell": {"a": 7.914, "b": 7.201, "c": 6.517}, "sites": [["Sr", "4c", 0.0181, 0.25, 0.1586], ["Pd", "8d", 0.1668, 0.0558, 0.5806], ["Sn", "4c", 0.368, 0.25, 0.8424]]}}, "values": {"formation_energy_eV_per_atom": -0.745, "energy_above_hull_meV_per_atom": 0, "cohesive_energy_eV_per_atom": 4.06, "band_gap_eV": 0.0, "states_at_fermi_level_per_eV_per_atom": 0.44, "unenhanced_sommerfeld_coefficient_mJ_per_K2_per_mol_of_atoms": 1.03, "density_g_per_cm3": 7.66, "volume_Å3_per_atom": 22.73, "magnetic_order": "none", "formation_energy_with_spin_orbit_eV_per_atom": -0.74, "band_gap_with_spin_orbit_eV": 0.0, "states_at_fermi_level_with_spin_orbit_per_eV_per_atom": 0.44, "dimensions_of_bonding": 3, "is_polar": false, "nearest_neighbours_Å": {"Pd–Sn": 2.69, "Sr–Pd": 3.1}, "neighbours": {"Sr": "8 Pd at 3.10 to 3.50 Å and 3 Sn (1 at 3.42, 1 at 3.44 and 1 at 3.46 Å) [2 more Sn at 3.86 Å]", "Pd": "3 Sn (1 at 2.69, 1 at 2.70 and 1 at 2.77 Å), 2 Pd at 2.75 and 2.91 Å and 4 Sr at 3.10 to 3.50 Å", "Sn": "6 Pd (2 at 2.69, 2 at 2.70 and 2 at 2.77 Å) and 3 Sr (1 at 3.42, 1 at 3.44 and 1 at 3.46 Å) [2 more Sr at 3.86 Å]"}, "lowest_mixture_of_other_formulas": [{"formula": "SrPd4Sn2", "space_group": "I4/mcm", "share_of_atoms": 0.5, "formation_energy_eV_per_atom": -0.678, "structure_is_by_analogy": true}, {"formula": "Sr4Pd4Sn3", "space_group": "C2/c", "share_of_atoms": 0.393, "formation_energy_eV_per_atom": -0.803, "structure_is_by_analogy": true}, {"formula": "SrPd2", "space_group": "Fd-3m", "share_of_atoms": 0.107, "formation_energy_eV_per_atom": -0.661, "structure_is_from": "the Materials Project"}], "energy_above_that_mixture_meV_per_atom": -19}, "notes_on_the_results": {"notes": ["Learned potentials relaxed some other structures of this formula and put them higher, and DFT didn't calculate them. The nearest is in space group Fm-3m, and is estimated to lie about 220 meV per atom higher.", "The relaxed crystal is itself among the listed phases, one from Alexandria.", "No lower state came from starting with parallel spins."]}, "run_times": {"relaxation_and_ground_state": ["The learned potential PET-MAD, first guess at the structure, which DFT may not use (16 atoms): 21 s on 4 vCPUs (AMD EPYC).", "r²SCAN single point, 2 runs (16 atoms): 12 s (96 k-points, light settings) and 17 s (36 k-points, spin-polarised) on 4 vCPUs (AMD EPYC).", "r²SCAN single point, 3 runs (16 atoms): from 10 s (96 k-points, spin-polarised, light settings) to 18 s (240 k-points) on 16 vCPUs (AMD EPYC), summing to 40 s.", "r²SCAN relaxation (16 atoms, 120 k-points, 6 steps): 17 s on 16 vCPUs (AMD EPYC).", "r²SCAN single point with band energies (16 atoms, 120 k-points, bands at 138 k-points): 29 s on 16 vCPUs (AMD EPYC).", "r²SCAN single point with density of states (16 atoms, 54 k-points, 432-point k-mesh for the density of states): 16 s on 16 vCPUs (AMD EPYC).", "r²SCAN+SOC single point with density of states (16 atoms, 54 k-points, 432-point k-mesh for the density of states): 68 s on 16 vCPUs (AMD EPYC).", "Together these used 49 vCPU-minutes."]}}